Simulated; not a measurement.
{"formula": "SrMg2VF8", "space_group": "Cmmm", "property": "band gap and magnetic moments under pressure", "method": {"name": "r²SCAN+U (U = 1 eV on V), from cells of slightly less and more volume with the shape and atoms relaxed, at 0 K", "program": "dft", "known_error": "In our tests of r²SCAN on nine mostly stiff crystals without moments, the gap's dE/d ln V was on average 1.0 eV from the measured one and its dE/dP 7 meV per GPa, though a soft crystal's error per GPa can be many times that, and those tests say nothing of a magnet's slopes."}, "notes": ["The remaining notes are on the crystal's structure and ground state.", "In our tests on five chlorides and bromides, the gap in r²SCAN with a U was up to 1.5 eV too narrow. We have tested no fluoride, whose gap may be several eV too narrow.", "r²SCAN+U can choose the wrong magnetic order, or give one to a crystal that really has none."], "caution": "Some of these results are doubtful; see the notes after them.", "structure": {"cell": {"a": 6.919, "b": 7.05, "c": 6.487}, "sites": [["Sr", "2a", 0, 0, 0], ["Mg", "4l", 0, 0.5, 0.2615], ["V", "2d", 0, 0, 0.5], ["F", "4i", 0, 0.3318, 0], ["F", "4j", 0, 0.3058, 0.5], ["F", "8o", 0.2186, 0, 0.28]], "relaxed_in": "r²SCAN+U (U = 1 eV on V)", "starting_structure": "a calculated one from the Alexandria database"}, "values": {"gap_slope_with_pressure_meV_per_GPa": 9.5, "gap_slope_with_log_volume_eV": -0.85, "least_direct_gap_slope_with_log_volume_eV": -0.9, "log_moment_slope_with_log_volume": 0.01, "hydrostatic_bulk_modulus_GPa": 89.7}, "ground_state": {"method": "r²SCAN+U", "program": "dft", "energy_above_hull_meV_per_atom": 86, "band_gap_eV": 2.79, "magnetic_order": "ferromagnetic", "kind_of_order_is_decided_in_this_method": false}, "notes_on_the_results": {"notes": ["With 2% less and more volume (steps of 0.02 in ln V), and the shape and atoms relaxed, in the same magnetic order, the pressure changes by +1.88 and −1.71 GPa, which is a bulk modulus of 89.7 GPa. Each 1% of volume changes a by 0.27%, b by 0.39% and c by 0.35%.", "The r²SCAN+U gap changes by +17 meV when squeezed and by −17 meV when stretched, so dE/d ln V is −0.85 eV and dE/dP is 9.5 meV per GPa.", "The least direct gap changes by +18 meV when squeezed and by −18 meV when stretched, so its dE/d ln V is −0.90 eV and its dE/dP is 10.0 meV per GPa.", "The integral of the spin density's size, which is 0.26 μB per atom, changes by −0.03% when squeezed and by +0.03% when stretched, so d ln m/d ln V is 0.01. The net moment doesn't change.", "A slope of under 1 eV in the volume is within the method's error, so even its sign is unsure.", "The remaining notes are on the crystal's structure and ground state.", "The magnetic order is undecided, since the lowest states are too close to rank with confidence.", "The gap depends on the order: in r²SCAN+U and on the same k-points, another state, with opposed spins and no net moment, has a gap that is 0.09 eV wider."]}, "run_times": {"this_property": ["r²SCAN+U relaxation in a fixed cell, 6 runs (12 atoms, 256 k-points, spin-polarised): from 12 s (2 steps) to 19 s (3 steps) on 16 vCPUs, summing to 92 s.", "r²SCAN+U single point with band energies, 3 runs (12 atoms, 256 k-points, bands at 43 k-points, spin-polarised): 12 to 16 s each on 16 vCPUs (Intel Xeon), summing to 41 s.", "Together these used 35 vCPU-minutes."]}}